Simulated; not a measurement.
{"formula": "C15H17N3O3", "space_group": "P-1", "property": "spin–orbit splittings at the band edges", "method": {"name": "r²SCAN with spin–orbit coupling", "program": "dft", "known_error": "In our tests on 11 semiconductors with no atom heavier than tellurium, r²SCAN's split-off energies were typically 5% under the measured ones (in Carrier and Wei, arXiv:cond-mat/0403409), while its gaps are usually too narrow, and its spin splittings have had only one test against measurement (Sakano et al., arXiv:1205.3005)."}, "notes": ["The bands, and so the gap, were made self-consistent with spin–orbit coupling, with no atom moved.", "The crystal has an inversion, which with time reversal keeps every level twofold, so no band's spins are split.", "Coordinates of k are in the reciprocal axes of the conventional cell.", "The remaining notes are on the crystal's structure and ground state.", "In a crystal of molecules, the gap in r²SCAN+rVV10 was typically 35 to 45% narrower than by G₀W₀ in our tests."], "structure": {"cell": {"a": 7.012, "b": 8.226, "c": 13.179, "alpha": 75.44, "beta": 83.93, "gamma": 67.67}, "sites": [["C", "2i", 0.0037, 0.3985, 0.372], ["C", "2i", 0.0067, 0.3374, 0.2725], ["C", "2i", 0.0462, 0.568, 0.1147], ["C", "2i", 0.0325, 0.2824, 0.9681], ["C", "2i", 0.0822, 0.5036, 0.8169], ["C", "2i", 0.1089, 0.7915, 0.9585], ["C", "2i", 0.1976, 0.7952, 0.2893], ["C", "2i", 0.2013, 0.0931, 0.4838], ["C", "2i", 0.2455, 0.205, 0.9815], ["C", "2i", 0.2947, 0.4237, 0.8313], ["C", "2i", 0.3045, 0.8187, 0.4481], ["C", "2i", 0.3756, 0.2756, 0.9137], ["C", "2i", 0.3807, 0.8532, 0.608], ["C", "2i", 0.3992, 0.7356, 0.5449], ["C", "2i", 0.4343, 0.9095, 0.7679], ["H", "2i", 0.036, 0.8658, 0.8829], ["H", "2i", 0.0341, 0.8571, 0.307], ["H", "2i", 0.0794, 0.7528, 0.7121], ["H", "2i", 0.0984, 0.3376, 0.5208], ["H", "2i", 0.1648, 0.2544, 0.2563], ["H", "2i", 0.1504, 0.8851, 0.9895], ["H", "2i", 0.2124, 0.5038, 0.1248], ["H", "2i", 0.2515, 0.6834, 0.9447], ["H", "2i", 0.2222, 0.6852, 0.2518], ["H", "2i", 0.2536, 0.8958, 0.2392], ["H", "2i", 0.2712, 0.9833, 0.7802], ["H", "2i", 0.3096, 0.0907, 0.0467], ["H", "2i", 0.3954, 0.4797, 0.7784], ["H", "2i", 0.4792, 0.5912, 0.5692], ["H", "2i", 0.5062, 1.0064, 0.7308], ["H", "2i", 0.4593, 0.7839, 0.074], ["H", "2i", 0.4927, 0.1726, 0.1579], ["O", "2i", 0.084, 0.4419, 0.6251], ["O", "2i", 0.3131, 0.7125, 0.3845], ["O", "2i", 0.4633, 0.7831, 0.7042], ["N", "2i", 0.1012, 0.2784, 0.4599], ["N", "2i", 0.2048, 0.9966, 0.416], ["N", "2i", 0.284, 0.0305, 0.5792]], "relaxed_in": "r²SCAN+rVV10", "starting_structure": "a measured one from the Crystallography Open Database"}, "values": {"r²SCAN_gap_without_the_coupling_eV": 3.84, "r²SCAN_gap_with_the_coupling_eV": 3.84, "valence_top_at": "Γ", "conduction_bottom_at": "zone-boundary point k = (0, 0.5, 0.5)", "valence_spin_splitting_meV": 0, "valence_spin_splitting_coefficient_α_eV_Å": 0, "conduction_spin_splitting_meV": 0, "conduction_spin_splitting_coefficient_α_eV_Å": 0}, "ground_state": {"method": "r²SCAN+rVV10", "program": "dft", "energy_above_hull_meV_per_atom": 186, "magnetic_order": "none"}, "notes_on_the_results": {"notes": ["Without the coupling, neither edge is a threefold level that lies clear of the other bands, so no split-off energy is given.", "The remaining notes are on the crystal's structure and ground state.", "Its volume ends 7% smaller than in the measured structure from which it began. The calculation leaves out thermal and zero-point expansion."]}, "run_times": {"this_property": ["r²SCAN single point, 2 runs (76 atoms): 19 s (18 k-points) and 43 s (72 k-points) on 16 vCPUs (Intel Xeon).", "r²SCAN single point with band energies, 2 runs (76 atoms, 18 k-points): 22 s (bands at 95 k-points) and 50 s (bands at 46 k-points) on 16 vCPUs.", "r²SCAN+SOC single point with band energies (76 atoms, 18 k-points, with a search for the band edges over many further k-points): 92 s on 16 vCPUs (Intel Xeon).", "Together these used 60 vCPU-minutes."]}}